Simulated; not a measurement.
{"formula": "La3Zn2Al9", "space_group": "Immm", "property": "relaxed structure and formation energy", "method": {"name": "r²SCAN", "program": "dft", "known_error": "On alloys and other crystals with few anions or none in our tests, it missed measured formation enthalpies by 0.05 eV per atom and volumes by 1.5% on average. Its competing phases and elements may have used any of our builds. Put on one zero, their energies agreed within 0.13 meV per atom in nine of ten, but about one magnetic run in fifty ended in another state."}, "notes": ["A learned potential took the relaxation's first steps, and DFT finished it. No distortion of lower symmetry was looked for, except any that an order of spins or orbitals brings, so the crystal may be unstable against one.", "The hull is built from a list of measured and predicted phases of these elements, in the same method. Most of those were relaxed by a learned potential and then loosely by DFT, which in a few left the potential's cell as it was.", "The states at the Fermi level are averaged over about 0.1 eV.", "A label such as La1 counts that element's sites, in the structure's order.", "The formation energy is relative to double hcp La, hcp Zn and fcc Al.", "Our list of phases has no other structure of this formula, so none was compared."], "values": {"formation_energy_eV_per_atom": -0.416, "energy_above_hull_meV_per_atom": 58, "cohesive_energy_eV_per_atom": 3.78, "band_gap_eV": 0.0, "states_at_fermi_level_per_eV_per_atom": 0.28, "unenhanced_sommerfeld_coefficient_mJ_per_K2_per_mol_of_atoms": 0.66, "density_g_per_cm3": 4.53, "volume_Å3_per_atom": 20.7, "magnetic_order": "none", "dimensions_of_bonding": 3, "is_polar": false, "nearest_neighbours_Å": {"Zn–Al": 2.58, "Al–Al": 2.68, "La–Al": 3.23}, "neighbours": {"La1": "12 Al (4 at 3.29 and 8 at 3.34 Å) and 4 Zn at 3.60 Å", "La2": "14 Al (10 at 3.23 to 3.25 and 4 at 3.67 to 3.76 Å) and 2 Zn at 3.26 Å", "Zn": "8 Al (2 at 2.58, 4 at 2.79 and 2 at 3.15 Å) and 4 La (2 at 3.26 and 2 at 3.60 Å)", "Al1": "4 Al at 2.86 Å, 4 Zn at 3.15 Å and 4 La at 3.23 Å [cuboctahedron]", "Al2": "4 Al (2 at 2.68, 1 at 2.78 and 1 at 2.86 Å), 2 Zn at 2.79 Å and 4 La (2 at 3.25, 1 at 3.29 and 1 at 3.67 Å) [1 more Al at 3.42 Å]", "Al3": "1 Zn at 2.58 Å, 4 Al (2 at 2.68, 1 at 2.70 and 1 at 2.78 Å) and 4 La (2 at 3.25 and 2 at 3.34 Å)"}, "lowest_mixture_of_other_formulas": [{"formula": "LaZnAl3", "space_group": "I4mm", "share_of_atoms": 0.714, "formation_energy_eV_per_atom": -0.472, "structure_is_from": "Alexandria"}, {"formula": "LaAl3", "space_group": "P6_3/mmc", "share_of_atoms": 0.286, "formation_energy_eV_per_atom": -0.481, "structure_is_from": "the Materials Project"}], "energy_above_that_mixture_meV_per_atom": 58}, "structure": {"cell": {"a": 4.415, "b": 10.195, "c": 12.873}, "sites": [["La", "2a", 0, 0, 0], ["La", "4i", 0, 0, 0.3167], ["Zn", "4h", 0, 0.2206, 0.5], ["Al", "2d", 0.5, 0, 0.5], ["Al", "8l", 0, 0.2756, 0.1328], ["Al", "8l", 0, 0.3675, 0.3364]], "relaxed_in": "r²SCAN", "before_relaxation": {"source": "a calculated one from the Alexandria database", "space_group": "Immm", "cell": {"a": 4.424, "b": 10.215, "c": 12.94}, "sites": [["La", "2a", 0, 0, 0], ["La", "4i", 0, 0, 0.3171], ["Zn", "4h", 0, 0.219, 0.5], ["Al", "2d", 0.5, 0, 0.5], ["Al", "8l", 0, 0.2757, 0.1346], ["Al", "8l", 0, 0.3688, 0.3365]]}}, "notes_on_the_results": {"notes": ["No lower state came from starting with parallel or opposed spins.", "Its electrons could fill whole bands, but these overlap the next by at least 1.04 eV."]}, "run_times": {"relaxation_and_ground_state": ["The learned potential PET-MAD, first guess at the structure, which DFT may not use (14 atoms): 12 s on 4 vCPUs (AMD EPYC).", "r²SCAN single point, 4 runs (14 atoms): from 10 s (144 k-points, light settings) to 15 s (45 k-points, spin-polarised) on 4 vCPUs (AMD EPYC), summing to 50 s.", "r²SCAN single point, 10 runs: from 5 s (14 atoms, 135 k-points, spin-polarised, light settings) to 17 s (28 atoms, 72 k-points, spin-polarised, light settings) on 16 vCPUs, summing to 1.8 min.", "r²SCAN relaxation, 2 runs (14 atoms): 10 s (135 k-points, 5 steps) and 16 s (324 k-points, 4 steps) on 16 vCPUs (AMD EPYC).", "r²SCAN single point with band energies (14 atoms, 160 k-points, bands at 148 k-points): 13 s on 16 vCPUs (AMD EPYC).", "Together these used 43 vCPU-minutes."]}}